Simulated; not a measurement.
{"formula": "SrZr4(AsO4)6", "space_group": "R-3", "property": "point defect", "of": {"defect": "Sr vacancy"}, "method": {"name": "HSE06 supercell at one k-point, with the atoms held where r²SCAN left them after a search in PBEsol, and corrected for its size", "program": "VASP 6.6.1, with our DFT code for the band gap and the permittivities, and pydefect 0.10.1 for the correction", "known_error": "This sort of defect wasn't checked systematically, but donors' levels deeper than 0.1 eV were 0.3 eV from measured ones on average, and anion vacancies' 0.5 eV; it binds localised holes less deeply than our study in r²SCAN, by up to 2 eV in the widest gaps."}, "notes": ["Charges from +2 to −2 were calculated, in a supercell of 105 atoms whose images lie 9.6 Å apart. There, at one mean-value k-point, away from Γ, VASP relaxed 27 defect structures with PBEsol, and then, with r²SCAN, the best at each charge that the defect held. A relaxation stops, often at its first step in the second functional, once it is predicted to gain under 4 meV more in the first or 8 meV in the second, and that gain is counted. One that runs out of steps may have up to 50 meV left. The size correction (after Kumagai and Oba) uses a static permittivity of 9.4 to 12.5 by axis.", "Only the nearest neighbours are listed, so longer bonds may be left out.", "The remaining notes are on the crystal's structure and ground state.", "The gap in r²SCAN is typically 20 to 30% too narrow, by our tests."], "caution": "Some of these results are doubtful; see the notes after them.", "values": {"host_band_gap_eV": 6.4, "stable_charges": null, "transition_levels": [{"charges": "+2/+1", "above_valence_band_eV": 0.27, "below_conduction_band_eV": 6.13}, {"charges": "+1/-2", "above_valence_band_eV": null, "below_conduction_band_eV": null}]}, "structure": {"cell": {"a": 8.992, "c": 24.056}, "sites": [["Sr", "3a", 0, 0, 0], ["Zr", "6c", 0, 0, 0.1469], ["Zr", "6c", 0, 0, 0.3561], ["As", "18f", 0.0073, 0.287, 0.7477], ["O", "18f", 0.0131, 0.1811, 0.0862], ["O", "18f", 0.0019, 0.8111, 0.192], ["O", "18f", 0.0727, 0.2191, 0.4016], ["O", "18f", 0.0805, 0.216, 0.696]], "relaxed_in": "r²SCAN", "starting_structure": "a calculated one from the Materials Project"}, "ground_state": {"method": "r²SCAN", "program": "our DFT code", "energy_above_hull_meV_per_atom": 0, "magnetic_order": "none"}, "notes_on_the_results": {"notes": ["VASP then ran HSE06 on five of the defect's structures and on the perfect cell, with the atoms held. Those are the states that were stable in r²SCAN or might become so, and the hybrid hasn't tested any other charge. The valence-band top is the perfect cell's highest level, moved by r²SCAN's step from its k-point to the true top, and the gap of 6.4 eV is HSE06's by our DFT code.", "The study in r²SCAN has these doubts. The closed shell at a charge of 0 came out unstable beside a stable open one, from whose structure it wasn't started. So a lower form or spin of it may have been missed, and its energy and levels aren't settled. By this method a hole also traps itself in the perfect crystal, by 1.08 eV, so no more than the rest of its depth binds it to the defect. The hybrid ran only on its structures, so a level beside a charge of 0 isn't settled here either.", "As the Fermi level rises through the gap, the defect's charge seems to go from +2 to +1, then −2. (+2/+1) lies 0.27 eV above the valence-band top and 6.13 eV below the conduction-band bottom. (+1/−2) isn't settled, and came out 1.38 eV above the valence-band top and 5.02 eV below the conduction-band bottom. It takes more than one electron at once (negative U), and there the charge 0 lies 0.37 eV higher and −1 lies 0.38 eV higher.", "Counting from the valence-band top, the study from r²SCAN's energies, in the same gap, has (+2/+1) at 0.23 eV; (+1/−1) unsettled at 1.17 eV; (−1/−2) at 1.73 eV. That study's energy at a charge of −1 isn't plain r²SCAN's, whose self-interaction tends to spread a carrier. The trapped hole's energy is taken from its orbital, as calculated in the same structure without that carrier. Not all of that study's levels are settled.", "At a charge of −2, its 6 nearest O (at first 2.60 Å away) move about 0.15 Å outwards. At a charge of +1, with one unpaired electron and 95% of the atoms' spin on two O, one O atom nearby moves 1.7 Å, and then has 1 O at 1.36 Å. At a charge of +2, one O atom nearby moves 2.6 Å, into the empty site, and then has 2 O at 1.43 to 1.53 Å.", "At a charge of +1, HSE06 leaves a force of 1.6 eV/Å, net of any in the perfect cell, on an atom, so that state might gain up to some tenths of an eV by relaxing. With self-interaction taken out, the study in r²SCAN traps a hole 1.73 eV from the valence-band top, at a charge of −1. Methods can differ by half an eV or more on such a carrier, even on one structure.", "At a charge of +2 at least one starting structure didn't settle, or rearranged the whole cell, and is left out. At a charge of 0 or above, the vacancy's holes can bond the anions around it in many ways. So further starting structures brought those anions together, or moved one towards the empty site. The most promising new structures, if any, were also relaxed in r²SCAN, and count where it finds them clearly lower. A still lower one isn't ruled out. That near the valence-band top, and at so high a charge, (+2/+1) may not lie in the gap at all, given the error of the correction for the cell's size.", "In the study in r²SCAN, the last hole at a charge of +2 is bound hardly more deeply, if at all, than one that traps itself in the perfect crystal, which gains 1.08 eV with its self-interaction avoided. So it may belong or pass to the host, and that charge may not be stable. HSE06 often makes so wide a gap too narrow, by a few tenths of an eV or, in the widest, by over 2 eV, so levels may lie further from one edge or both than is given, and one just inside the true gap may be missed."]}, "run_times": {"this_property": ["Our DFT code, r²SCAN single point (35 atoms, 16 k-points): 10 s on 4 vCPUs (AMD EPYC).", "Our DFT code, HSE06 single point with band energies (35 atoms, 16 k-points, bands at 2 k-points): 2.6 min on 16 vCPUs (AMD EPYC).", "Our DFT code, r²SCAN single point with band energies (35 atoms, 50 k-points, bands at 4 k-points): 12 s on 16 vCPUs (AMD EPYC).", "Our DFT code, r²SCAN DFPT Γ-point phonons, permittivity and Born charges with their ground state (35 atoms, 16 k-points, further k-points of its own for the field's response): 83 s on 16 vCPUs (AMD EPYC).", "pydefect, finite-size charge corrections, 33 runs: 2 to 5 s each on 4 vCPUs (AMD EPYC), summing to 96 s.", "Its runs, timed or not, include those on the perfect crystal, and the semilocal search for the defect's structures."]}}